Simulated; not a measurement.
{"material": "amorphous P₉Se₉₁", "nominal_atomic_percent": {"P": 9.0, "Se": 91.0}, "how_its_cells_were_made": "A learned potential (a NEP) cooled 6 melts of about 100 atoms (starting temperature 1200 K) at 0.7 K/ps, under 0.3 GPa, and another, PET-MAD, annealed them. VASP, in r²SCAN+rVV10 without spin, then relaxed each glass's atoms and volume at 0 K. The melts were cooled under a load, which was chosen to bring six trial glasses near their measured densities. So fast a quench leaves more disorder than a real glass has, and the composition may really crystallise or unmix.", "cell": "Number 2 of 6. One cell's values scatter about the glass's.", "atoms_in_the_cell": {"P": 8, "Se": 90}, "structure": {"method": "A learned potential's quench, last relaxed in r²SCAN+rVV10 by our DFT code.", "cubic_cell_side_angstrom": 14.412, "positions_angstrom": {"P": [[7.9, 13.89, 0.3], [14.32, 1.46, 3.09], [8.6, 2.9, 3.72], [0.06, 2.42, 13.4], [4.58, 8.93, 1.94], [9.22, 3.61, 9.17], [3.57, 6.98, 8.4], [3.13, 1.07, 2.3]], "Se": [[1.98, 10.76, 12.91], [5.08, 11.19, 4.66], [0.16, 13.87, 8.61], [3.79, 0.41, 8.16], [11.38, 12.28, 5.76], [7.09, 4.13, 8.48], [9.97, 8.17, 4.39], [8.99, 10.4, 0.42], [12.58, 6.35, 13.43], [4.44, 13.39, 5.0], [6.19, 1.05, 14.38], [7.62, 5.78, 1.92], [12.9, 10.2, 9.51], [2.11, 4.44, 6.45], [1.0, 0.45, 14.14], [11.29, 11.75, 9.2], [7.7, 3.48, 1.64], [3.22, 7.87, 6.31], [9.11, 12.01, 5.2], [13.46, 3.71, 8.34], [12.49, 6.93, 9.64], [6.68, 8.85, 2.83], [10.23, 7.14, 8.99], [10.47, 7.18, 14.08], [13.62, 1.76, 11.39], [12.97, 12.3, 0.39], [13.52, 7.19, 5.88], [0.09, 12.85, 6.47], [7.27, 5.94, 5.63], [1.58, 1.24, 8.11], [9.21, 8.11, 10.87], [9.96, 2.09, 12.21], [5.09, 0.04, 2.97], [4.72, 1.52, 10.03], [1.77, 0.48, 4.04], [3.85, 4.76, 8.0], [8.66, 1.69, 10.3], [5.07, 10.06, 14.38], [0.99, 10.68, 6.76], [6.42, 3.59, 12.19], [5.99, 6.04, 3.63], [12.56, 2.78, 0.19], [4.95, 13.75, 13.2], [11.95, 5.43, 5.96], [8.68, 0.64, 3.29], [3.74, 3.22, 2.85], [5.62, 9.41, 10.46], [5.2, 4.98, 13.62], [6.64, 13.08, 7.74], [2.51, 4.28, 11.18], [7.35, 11.02, 2.02], [11.93, 1.97, 8.09], [2.5, 11.2, 9.91], [3.56, 0.65, 11.89], [6.55, 9.33, 8.35], [3.49, 7.15, 1.63], [11.72, 0.52, 12.11], [8.17, 13.94, 6.2], [7.03, 2.8, 5.25], [9.96, 2.85, 7.12], [8.11, 11.09, 12.8], [0.04, 3.67, 3.69], [12.92, 8.33, 2.46], [9.7, 0.54, 1.15], [3.33, 10.08, 3.47], [8.13, 8.07, 5.98], [13.29, 10.52, 3.24], [1.7, 4.06, 2.02], [12.81, 10.4, 11.95], [2.97, 4.12, 13.43], [0.37, 11.45, 1.71], [3.13, 11.07, 7.55], [2.96, 5.95, 4.9], [14.24, 13.12, 13.03], [8.1, 12.39, 9.45], [12.77, 1.06, 4.7], [10.53, 5.97, 4.1], [8.8, 13.39, 12.68], [13.13, 4.97, 0.85], [0.1, 9.23, 12.94], [8.98, 6.37, 12.46], [12.8, 4.73, 10.39], [4.68, 11.59, 10.57], [8.78, 10.31, 8.57], [6.54, 5.29, 10.44], [1.37, 7.07, 9.02], [1.71, 6.57, 11.28], [0.1, 7.16, 3.77], [3.55, 8.96, 13.01], [12.12, 13.34, 3.78]]}}, "density": {"method": "The volume that VASP's r²SCAN+rVV10 gave after the learned potential's quench.", "known_error": "It was about 4% under the measured density in 32 chalcogenide glasses and films.", "g_per_cm3": 4.08}, "thermal_conductivity": {"method": "Calculated by the harmonic theory of Allen and Feldman, in r²SCAN+rVV10 without spin, by our plane-wave PAW DFT code. That relaxed the cell's atoms again at its volume, to 0.003 eV/Å, and found its force constants by perturbation theory, at 300 eV and Γ. They were interpolated to 4×4×4 wavevectors. The long-ranged forces of the Born charges are left out in this cell, where the filled and empty levels at that k-point, which may be a defect's, lie within 0.5 eV, and the levels there are smeared by 0.05 eV. A mode's diffusivity sums its couplings to the others by the heat flux, and we gave that sum's delta function a Gaussian's standard deviation of 0.37 meV, which is four spacings of the lower half of the modes. The modes have Bose–Einstein statistics, and the structure is frozen at every temperature. Anharmonicity, the long free paths of sound waves, any electrons' heat and a film's interfaces are left out.", "known_error": "It usually reads low, and it failed its check on changes. For about 35 chalcogenide glasses and films at room temperature, it gave a median of about 0.75 of the measured value, and 0.6 to 1.15 for eight in ten. Most bulk selenides read about 0.7, as did Ge₂Sb₂Te₅, the best-measured film, while one laboratory's films and two Te-rich glasses mostly read high. It followed the changes among bulk Ge–Ga–Se glasses, but among like tellurides it did worse than assuming none. Other temperatures are unchecked, and many such glasses soften or crystallise below 600 K.", "cautions": ["Some of these results are doubtful; see the notes after them."], "at_300_k_w_per_m_k": 0.127, "along_x_y_and_z_at_300_k_w_per_m_k": [0.133, 0.118, 0.129], "by_temperature_w_per_m_k": {"100 K": 0.118, "150 K": 0.123, "200 K": 0.125, "250 K": 0.126, "300 K": 0.127, "400 K": 0.127, "500 K": 0.128, "600 K": 0.128}, "notes_on_the_results": {"cautions": ["In this cell, some interpolated modes away from Γ are imaginary, and are left out."]}}, "run_times": ["r²SCAN+rVV10 relaxation, perturbation theory and Allen–Feldman sums in our DFT code (98 atoms): 843 s on 16 vCPUs (AMD EPYC)."]}